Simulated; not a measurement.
{"formula": "ZrPd12Al3", "space_group": "P4/mmm", "property": "relaxed structure and formation energy", "method": {"name": "r²SCAN", "program": "dft", "known_error": "On alloys and other crystals with few anions or none in our tests, it missed measured formation enthalpies by 0.05 eV per atom and volumes by 1.5% on average. Its competing phases and elements may have used any of our builds. Put on one zero, their energies agreed within 0.13 meV per atom in nine of ten, but about one magnetic run in fifty ended in another state."}, "notes": ["A learned potential took the relaxation's first steps, and DFT finished it. No distortion of lower symmetry was looked for, except any that an order of spins or orbitals brings, so the crystal may be unstable against one.", "The hull is built from a list of measured and predicted phases of these elements, in the same method. Most of those were relaxed by a learned potential and then loosely by DFT, which in a few left the potential's cell as it was.", "In our tests the cohesive energies of 22 transition metals missed by 0.4 eV per atom on average, and a compound carries its elements' errors in proportion.", "The states at the Fermi level are averaged over about 0.1 eV.", "A label such as Pd1 counts that element's sites, in the structure's order.", "The formation energy is relative to ω-Zr (lower in r²SCAN than its usual form), fcc Pd (ferromagnetic in r²SCAN, unlike the real metal; the moments lower that metal by about 10 meV per Pd atom) and fcc Al.", "Our list of phases has no other structure of this formula, so none was compared."], "structure": {"cell": {"a": 3.928, "c": 15.448}, "sites": [["Zr", "1a", 0, 0, 0], ["Pd", "1c", 0.5, 0.5, 0], ["Pd", "1d", 0.5, 0.5, 0.5], ["Pd", "2h", 0.5, 0.5, 0.2536], ["Pd", "4i", 0, 0.5, 0.1308], ["Pd", "4i", 0, 0.5, 0.3771], ["Al", "1b", 0, 0, 0.5], ["Al", "2g", 0, 0, 0.2577]], "relaxed_in": "r²SCAN", "before_relaxation": {"source": "a guess, made by putting other elements into a structure that a learned potential had relaxed, and scaling its cell", "space_group": "P4/mmm", "cell": {"a": 3.953, "c": 15.569}, "sites": [["Zr", "1a", 0, 0, 0], ["Pd", "1c", 0.5, 0.5, 0], ["Pd", "1d", 0.5, 0.5, 0.5], ["Pd", "2h", 0.5, 0.5, 0.2563], ["Pd", "4i", 0, 0.5, 0.1353], ["Pd", "4i", 0, 0.5, 0.3785], ["Al", "1b", 0, 0, 0.5], ["Al", "2g", 0, 0, 0.2573]]}}, "values": {"formation_energy_eV_per_atom": -0.675, "energy_above_hull_meV_per_atom": 32, "cohesive_energy_eV_per_atom": 4.78, "band_gap_eV": 0.0, "states_at_fermi_level_per_eV_per_atom": 0.62, "unenhanced_sommerfeld_coefficient_mJ_per_K2_per_mol_of_atoms": 1.46, "density_g_per_cm3": 10.1, "volume_Å3_per_atom": 14.89, "magnetic_order": "none", "dimensions_of_bonding": 3, "is_polar": false, "nearest_neighbours_Å": {"Pd–Al": 2.69, "Pd–Pd": 2.73, "Zr–Pd": 2.78}, "neighbours": {"Zr": "12 Pd (4 at 2.78 and 8 at 2.82 Å) [cuboctahedron]", "Pd1": "4 Zr at 2.78 Å and 8 Pd at 2.82 Å [cuboctahedron]", "Pd2 and Pd3": "8 Pd at 2.73 to 2.74 Å and 4 Al at 2.78 Å [cuboctahedron]", "Pd4": "8 Pd (2 at 2.73, 4 at 2.78 and 2 at 2.82 Å), 2 Al at 2.77 Å and 2 Zr at 2.82 Å [cuboctahedron]", "Pd5": "4 Al (2 at 2.69 and 2 at 2.73 Å) and 8 Pd (2 at 2.73, 2 at 2.74 and 4 at 2.78 Å) [cuboctahedron]", "Al1 and Al2": "12 Pd at 2.69 to 2.78 Å [cuboctahedron]"}, "shortest_distances_of_other_pairs_Å": {"Al–Al": 3.74, "Zr–Zr": 3.93, "Zr–Al": 3.98}, "lowest_mixture_of_other_formulas": [{"formula": "Pd5Al2", "space_group": "Pnma", "share_of_atoms": 0.583, "formation_energy_eV_per_atom": -0.731, "structure_is_by_analogy": true}, {"formula": "ZrPd5", "space_group": "Cmmm", "share_of_atoms": 0.25, "formation_energy_eV_per_atom": -0.617, "structure_is_by_analogy": true}, {"formula": "ZrPd6Al", "space_group": "P4/mmm", "share_of_atoms": 0.167, "formation_energy_eV_per_atom": -0.757, "structure_is_from": "Alexandria"}], "energy_above_that_mixture_meV_per_atom": 32}, "notes_on_the_results": {"notes": ["No lower state came from starting with parallel or opposed spins."]}, "run_times": {"relaxation_and_ground_state": ["The learned potential PET-MAD, first guess at the structure, which DFT may not use (16 atoms): 14 s on 4 vCPUs (Intel Xeon).", "r²SCAN single point, 2 runs (16 atoms): 9 s (243 k-points, light settings) and 10 s (32 k-points, spin-polarised) on 4 vCPUs (AMD EPYC).", "r²SCAN single point, 10 runs (16 atoms): from 11 s to 29 s (both of those: 243 k-points, spin-polarised, light settings) on 16 vCPUs (Intel Xeon), summing to 3.4 min.", "r²SCAN relaxation (16 atoms, 196 k-points, 7 steps): 12 s on 16 vCPUs (Intel Xeon).", "r²SCAN single point with band energies (16 atoms, 196 k-points, bands at 111 k-points): 21 s on 16 vCPUs (Intel Xeon).", "Together these used 66 vCPU-minutes."]}}